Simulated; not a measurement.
{"formula": "Zn2TeS", "space_group": "Cm", "property": "point defect", "of": {"defect": "Li on Zn's site", "site": ["Zn", "2a", 0.7437, 0, 0.2031]}, "method": {"name": "DD-RSH-CAM supercell at one k-point, with the atoms held where r²SCAN left them after a search in PBEsol, and corrected for its size", "program": "VASP 6.6.1, with our DFT code for the band gap and the permittivities, and pydefect 0.10.1 for the correction", "known_error": "Four deep acceptors' levels were 0.4 to 1.2 eV deeper than measured."}, "notes": ["Only the nearest neighbours are listed, so longer bonds may be left out.", "A shallow level's depth isn't the hybrid's own, since the model takes its mass and permittivity from the study in r²SCAN.", "The remaining notes are on the crystal's structure and ground state.", "The gap in r²SCAN is typically 20 to 30% too narrow, by our tests."], "caution": "Some of these results are doubtful; see the notes after them.", "structure": {"cell": {"a": 13.464, "b": 4.078, "c": 7.037, "beta": 100.39}, "sites": [["Zn", "2a", 0, 0, 0], ["Zn", "2a", 0.2278, 0, 0.748], ["Zn", "2a", 0.4718, 0, 0.4433], ["Zn", "2a", 0.7437, 0, 0.2031], ["Te", "2a", 0.4256, 0, 0.7915], ["Te", "2a", 0.6692, 0, 0.5256], ["S", "2a", 0.1784, 0, 0.0482], ["S", "2a", 0.921, 0, 0.275]], "relaxed_in": "r²SCAN", "starting_structure": "a calculated one from the Alexandria database"}, "values": {"host_band_gap_eV": 2.54, "stable_charges": [0, -1], "transition_levels": [{"charges": "0/-1", "above_valence_band_eV": 0.05, "below_conduction_band_eV": 2.49, "kind": "shallow acceptor"}]}, "ground_state": {"method": "r²SCAN", "program": "our DFT code", "energy_above_hull_meV_per_atom": 50, "magnetic_order": "none"}, "notes_on_the_results": {"notes": ["Charges from +1 to −1 were calculated, in a supercell of 48 atoms whose images lie 10.7 Å apart. There, at one mean-value k-point, away from Γ, VASP relaxed twelve defect structures with PBEsol, and then, with r²SCAN, the best at each charge that the defect held. A relaxation stops, often at its first step in the second functional, once it is predicted to gain under 4 meV more in the first or 8 meV in the second, and that gain is counted. One that runs out of steps may have up to 50 meV left. The size correction (after Kumagai and Oba) uses a static permittivity of 9.8 to 10.2 by axis. Of three sites it is on the one that is lowest at a charge of −1, by 0.21 and 0.37 eV in PBEsol. Its other charges were started only there, and on another site its levels may differ. Of the four sites that Zn has, only three were calculated.", "VASP then ran DD-RSH-CAM on two of the defect's structures and on the perfect cell, with the atoms held. Those are the states that were stable in r²SCAN or might become so, and the hybrid hasn't tested any other charge. The valence-band top is the perfect cell's highest level, moved by r²SCAN's step from its k-point to the true top, and the gap of 2.5 eV is DD-RSH-CAM's by our DFT code. These values leave out spin–orbit coupling, which narrows the ground state's gap by 0.10 eV. DD-RSH-CAM's share of exact exchange falls from 100% at short range to 15% at long range, which is the inverse of the crystal's electronic permittivity, and is half way between at 0.4 Å.", "As the Fermi level rises through the gap, the defect's charge goes from 0 to −1. (0/−1) is shallow: no deeper state of its hole was found, and a hydrogen-like model with a calculated band mass of 0.34 free-electron masses binds it by roughly 0.046 eV. No positive state was found to be stable in the gap.", "Counting from the valence-band top, the study from r²SCAN's energies, in HSE06's gap of 2.1 eV, has (0/−1) shallow, about 0.046 eV from the valence-band top by a hydrogen-like model.", "At a charge of −1, it has 3 S at 2.39 to 2.47 Å and 1 Te at 2.74 Å, where Zn had 3 S at 2.35 to 2.40 Å and 1 Te at 2.64 Å.", "In DD-RSH-CAM some of the charge is in a band at a charge of 0, so that state is left out.", "These further numbers aren't settled. A state at a charge of 0 isn't counted, since some of the charge is in a band. If it is counted, then by DD-RSH-CAM's own states, at 0 and −1, (0/−1) lies 0.08 eV above the valence-band top. The energy of so spread a hole depends on the cell. At its one k-point, the perfect crystal's highest filled level lies 0.42 eV below the valence-band top, and the hole gains up to 0.26 eV by exchange with itself."]}, "run_times": {"this_property": ["Our DFT code, r²SCAN DFPT permittivity and Born charges with their ground state (8 atoms, 80 k-points, 640-point k-mesh for the density and further k-points of its own for the field's response): 1.8 min on 16 vCPUs (AMD EPYC).", "Our DFT code, RPA@r²SCAN dielectric matrix at one q-point with its ground state (8 atoms, 4 k-points, 793 empty bands, 150 eV screening cutoff): 16 s on 16 vCPUs (AMD EPYC).", "Our DFT code, DD-RSH-CAM single point (8 atoms, 64 k-points): 97 s on 16 vCPUs (AMD EPYC).", "Our DFT code, DD-RSH-CAM's screened stand-in single point with band energies (8 atoms, 64 k-points, bands at 1 k-point): 1.7 min on 16 vCPUs (AMD EPYC).", "Our DFT code, r²SCAN single point (8 atoms, 60 k-points): 5 s on 4 vCPUs (Intel Xeon 6975P-C).", "Our DFT code, HSE06 single point with band energies (8 atoms, 64 k-points, bands at 1 k-point): 79 s on 16 vCPUs (AMD EPYC).", "Our DFT code, r²SCAN single point with band energies (8 atoms, 96 k-points, bands at 4 k-points): 18 s on 4 vCPUs (Intel Xeon Platinum 8488C).", "Our DFT code, r²SCAN DFPT Γ-point phonons, permittivity and Born charges with their ground state (8 atoms, 80 k-points, 640-point k-mesh for the density and further k-points of its own for the field's response): 95 s on 16 vCPUs (AMD EPYC).", "pydefect, finite-size charge corrections, 12 runs: 2 to 3 s each on 4 vCPUs (AMD EPYC), summing to 33 s.", "Its runs, timed or not, include those on the perfect crystal, and the semilocal search for the defect's structures."]}}